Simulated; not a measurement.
{"formula": "Sc4NiCu2Ga", "space_group": "R-3m", "property": "plasma frequency and Fermi velocity", "method": {"name": "r²SCAN", "program": "The DFT code and BoltzTraP2 26.3.1", "known_error": "In our tests on 28 metals, its plasma frequencies missed the measured ones by 13% in the median and were mostly too high, most of all in the magnets Fe and FeSn, at 1.7 and 2.6 times the measured."}, "notes": ["BoltzTraP2 interpolated the bands from 396 irreducible k-points. The sums over the Fermi surface are at 300 K, without spin–orbit coupling. The plasma frequency is Drude's, unscreened. All electrons are taken to have one mean free path λ, which isn't calculated. Correlations that make electrons heavier are left out."], "structure": {"cell": {"a": 4.588, "c": 22.429}, "sites": [["Sc", "6c", 0, 0, 0.1199], ["Sc", "6c", 0, 0, 0.3708], ["Ni", "3a", 0, 0, 0], ["Cu", "6c", 0, 0, 0.2468], ["Ga", "3b", 0, 0, 0.5]], "relaxed_in": "r²SCAN", "starting_structure": "a calculated one from the Alexandria database"}, "values": {"plasma_frequency_eV": 4.5, "rms_fermi_velocity_1e5_m_per_s": 4.35, "resistivity_times_mean_free_path_1e-16_ohm_m2": 11.1, "lowest_plasma_frequency_eV": 4.27, "highest_plasma_frequency_eV": 4.62, "resistivity_times_mean_free_path_along_best_axis_1e-16_ohm_m2": 10.6, "resistivity_times_mean_free_path_along_worst_axis_1e-16_ohm_m2": 12.1}, "ground_state": {"method": "r²SCAN", "program": "dft", "energy_above_hull_meV_per_atom": 5, "magnetic_order": "none"}, "notes_on_the_results": {"notes": ["The plasma frequency is 4.62 eV in the ab plane and 4.27 along c, with a root mean square of 4.50. On their own k-mesh, these sums have 0.70 states per eV and atom at the Fermi level.", "The resistivity times λ is 10.6 × 10⁻¹⁶ Ω m² in the ab plane and 12.1 along c, with a harmonic mean of 11.1."]}, "run_times": {"this_property": ["r²SCAN single point with band energies, 2 runs (8 atoms, 392 k-points): 21 s (bands at 58 k-points) and 30 s (bands at 144 k-points) on 4 vCPUs (AMD EPYC).", "r²SCAN single point with band energies, 3 runs (8 atoms, 392 k-points): from 13 s (bands at 396 k-points) to 17 s (bands at 320 k-points) on 16 vCPUs (AMD EPYC), summing to 44 s.", "BoltzTraP2, band interpolation and Boltzmann transport, 3 runs (8 atoms, 5 bands): from 5 s (58 irreducible k-points) to 6 s (396 irreducible k-points) on 4 vCPUs (AMD EPYC), summing to 17 s.", "Together these used 16 vCPU-minutes."]}}